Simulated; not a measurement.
{"formula": "Ba2MnS4", "space_group": "Pnma", "property": "magnetic moments under pressure", "method": {"name": "r²SCAN+rVV10, from cells of slightly less and more volume with the shape and atoms relaxed, at 0 K", "program": "dft", "known_error": "In our tests of r²SCAN on three strongly magnetic metals, the net moment's fall with pressure was within 12% of the measured one in two of them, but three times too small in YFe₂, and in 29 crystals whose d ln m/d ln V was 1 or more, another meta-GGA found no magnetic order in half, and typically differed by a factor of two in the rest."}, "notes": ["The remaining notes are on the crystal's structure and ground state.", "Without a U, r²SCAN+rVV10 can turn an insulating sulfide or selenide with moments into a metal, as r²SCAN did GaV₄S₈ in our tests, though most such metals had no gap in HSE06 either.", "r²SCAN+rVV10 can give a metal moments that are too large, or that the real one lacks, and can choose the wrong order."], "values": {"log_moment_slope_with_log_volume": 0.21, "hydrostatic_bulk_modulus_GPa": 42.3}, "structure": {"cell": {"a": 9.066, "b": 6.608, "c": 11.957}, "sites": [["Ba", "4c", 0.0198, 0.25, 0.1658], ["Ba", "4c", 0.3707, 0.25, 0.903], ["Mn", "4c", 0.2741, 0.25, 0.5718], ["S", "4c", 0.0129, 0.25, 0.8933], ["S", "4c", 0.1828, 0.25, 0.4037], ["S", "8d", 0.1736, 0.5118, 0.6455]], "relaxed_in": "r²SCAN+rVV10", "starting_structure": "a calculated one from the Alexandria database"}, "ground_state": {"method": "r²SCAN+rVV10", "program": "dft", "energy_above_hull_meV_per_atom": 61, "magnetic_order": "ferromagnetic"}, "notes_on_the_results": {"notes": ["With 2% less and more volume (steps of 0.02 in ln V), and the shape and atoms relaxed, in the same magnetic order, the pressure changes by +0.89 and −0.80 GPa, which is a bulk modulus of 42.3 GPa. Each 1% of volume changes a by 0.20%, b by 0.33% and c by 0.47%.", "The integral of the spin density's size, which is 0.53 μB per atom, changes by −0.42% when squeezed and by +0.42% when stretched, so d ln m/d ln V is 0.21. The net moment doesn't change."]}, "run_times": {"this_property": ["r²SCAN+rVV10 relaxation in a fixed cell, 8 runs (28 atoms, 120 k-points, spin-polarised): from 69 s (2 steps) to 2.1 min (4 steps) on 16 vCPUs (AMD EPYC), summing to 12 min."]}}